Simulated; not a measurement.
{"series": "Single impacts of Kr on Si(100)-(2×1), with one Cl on each dimer atom, along the normal, aimed at a point 0.1 Å from the highest Si atom", "what_changes": "the impact's energy", "about": "These values are gathered from the members' own records, and the series may have further members that aren't given here. A pair of members is compared in the methods that have both. The methods disagree on it if two put it in opposite orders, each by more than any stated margin, and it's otherwise too close to tell if one is within that margin. Signs are counted likewise. A percentage is null where the mean size is within the margin. Agreement between methods doesn't show that they're right.", "quantities": [{"quantity": "the share of its energy that the projectile takes away, in %", "methods_and_checks": ["Each value is from one trajectory of a neutral atom into a slab at rest, by Born–Oppenheimer dynamics in VASP in the functional that is named. It hasn't been checked against measurements. The periodic cells are small, which can change what leaves and the damage. Such cells were tested against much larger ones with Ar, on a learned potential. Where either cell lost an atom off its top, both lost as many in about 70%. The counts of broken bonds differed by 28% of their mean. Bonds are judged by distance."], "members": [{"member": "25 eV", "note": "In r²SCAN: The Kr is reflected, and keeps 1.15 eV (4.6% of its energy). Nothing else leaves within 629 fs. Once relaxed, atoms of the slab that have moved by over 1 Å: 1 Cl (it began 1.9 Å above the host's top). The furthest move is 8.95 Å. Bonds between its remaining atoms that are broken: 1 Si–Cl and 1 Si–Si. New ones: 2 Si–Cl (2.12 to 2.16 Å).", "r²SCAN": 4.6, "PBEsol": 4.5, "RPBE": 5.9}, {"member": "50 eV", "note": "In r²SCAN: The Kr is reflected, and keeps 0.78 eV (1.6% of its energy). Nothing else leaves within 566 fs. Once relaxed, atoms of the slab that have moved by over 1 Å: 6 Si and 4 Cl (the deepest began 5.3 Å beneath the host's top), of which 3 took a like atom's place. The furthest move is 7.93 Å. Bonds between its remaining atoms that are broken: 11 Si–Si and 2 Si–Cl. New ones: 13 Si–Si and 3 Si–Cl (2.06 to 2.64 Å). Its own record lists a doubt.", "r²SCAN": 1.6}]}, {"quantity": "the projectile's greatest depth beneath the host's highest atom, in Å", "methods_and_checks": ["Each value is from one trajectory of a neutral atom into a slab at rest, by Born–Oppenheimer dynamics in VASP in the functional that is named. It hasn't been checked against measurements."], "members": [{"member": "25 eV", "r²SCAN": -0.4, "PBEsol": -0.15, "RPBE": -0.37}, {"member": "50 eV", "note": "Its own record lists a doubt.", "r²SCAN": 0.96}]}, {"quantity": "the greatest kinetic energy of any of the slab's atoms, in eV", "methods_and_checks": ["Each value is from one trajectory of a neutral atom into a slab at rest, by Born–Oppenheimer dynamics in VASP in the functional that is named. It hasn't been checked against measurements."], "members": [{"member": "25 eV", "r²SCAN": 13.6, "PBEsol": 13.84, "RPBE": 13.39}, {"member": "50 eV", "note": "Its own record lists a doubt.", "r²SCAN": 27.16}]}, {"quantity": "the potential energy at the step with the greatest force on the projectile, in eV", "methods_and_checks": ["Single points in VASP on structures from one r²SCAN trajectory for each member, counted from the slab at rest and the projectile far away. All the methods share those structures, and what an impact leaves is partly chance, so their agreement doesn't make a jump between members a trend. No such energy has been checked against a measurement."], "members": [{"member": "25 eV", "r²SCAN": 7.79, "r²SCAN+rVV10": 7.66, "PBEsol": 7.2, "RPBE": 7.98}, {"member": "50 eV", "note": "Its own record lists a doubt.", "r²SCAN": 14.28, "r²SCAN+rVV10": 14.12, "PBEsol": 13.36, "RPBE": 14.39}], "agreement": {"margin": 0.2, "all methods": {"on_each_member's_sign": {"agree": 2, "disagree": 0}, "on_each_pair's_order": {"agree": 1, "disagree": 0}}, "r²SCAN+rVV10 against r²SCAN": {"on_each_member's_sign": {"agree": 2, "disagree": 0}, "on_each_pair's_order": {"agree": 1, "disagree": 0}, "mean_difference": -0.145, "mean_absolute_difference_as_percent_of_the_mean_size": 1.3, "mean_absolute_difference_in_changes_between_members_as_percent_of_their_mean_size": 0.5}, "PBEsol against r²SCAN": {"on_each_member's_sign": {"agree": 2, "disagree": 0}, "on_each_pair's_order": {"agree": 1, "disagree": 0}, "mean_difference": -0.755, "mean_absolute_difference_as_percent_of_the_mean_size": 6.8, "mean_absolute_difference_in_changes_between_members_as_percent_of_their_mean_size": 5.1}, "RPBE against r²SCAN": {"on_each_member's_sign": {"agree": 2, "disagree": 0}, "on_each_pair's_order": {"agree": 1, "disagree": 0}, "mean_difference": 0.15, "mean_absolute_difference_as_percent_of_the_mean_size": 1.4, "mean_absolute_difference_in_changes_between_members_as_percent_of_their_mean_size": 1.2}}}, {"quantity": "the lasting energy of the relaxed slab and of all that left it, in eV", "methods_and_checks": ["Single points in VASP on structures from one r²SCAN trajectory for each member, counted from the slab at rest and the projectile far away. All the methods share those structures, and what an impact leaves is partly chance, so their agreement doesn't make a jump between members a trend. No such energy has been checked against a measurement. The periodic cells are small, which can change what leaves and the damage. Such cells were tested against much larger ones with Ar, on a learned potential. Where either cell lost an atom off its top, both lost as many in about 70%. The counts of broken bonds differed by 28% of their mean. Bonds are judged by distance."], "members": [{"member": "25 eV", "note": "One k-point couples the damage to its periodic images, so each method's value includes +0.23 eV, by which a shifted 2×2 mesh changes r²SCAN's on the same structures.", "r²SCAN": 5.13, "r²SCAN+rVV10": 5.03, "PBEsol": 4.32, "RPBE": 5.02}, {"member": "50 eV", "note": "One k-point couples the damage to its periodic images, so each method's value includes +0.75 eV, by which a shifted 2×2 mesh changes r²SCAN's on the same structures. Its own record lists a doubt.", "r²SCAN": 12.42, "r²SCAN+rVV10": 12.25, "PBEsol": 10.61, "RPBE": 11.65}], "agreement": {"margin": 0.3, "all methods": {"on_each_member's_sign": {"agree": 2, "disagree": 0}, "on_each_pair's_order": {"agree": 1, "disagree": 0}}, "r²SCAN+rVV10 against r²SCAN": {"on_each_member's_sign": {"agree": 2, "disagree": 0}, "on_each_pair's_order": {"agree": 1, "disagree": 0}, "mean_difference": -0.135, "mean_absolute_difference_as_percent_of_the_mean_size": 1.5, "mean_absolute_difference_in_changes_between_members_as_percent_of_their_mean_size": 1.0}, "PBEsol against r²SCAN": {"on_each_member's_sign": {"agree": 2, "disagree": 0}, "on_each_pair's_order": {"agree": 1, "disagree": 0}, "mean_difference": -1.31, "mean_absolute_difference_as_percent_of_the_mean_size": 14.9, "mean_absolute_difference_in_changes_between_members_as_percent_of_their_mean_size": 13.7}, "RPBE against r²SCAN": {"on_each_member's_sign": {"agree": 2, "disagree": 0}, "on_each_pair's_order": {"agree": 1, "disagree": 0}, "mean_difference": -0.44, "mean_absolute_difference_as_percent_of_the_mean_size": 5.0, "mean_absolute_difference_in_changes_between_members_as_percent_of_their_mean_size": 9.1}}}]}